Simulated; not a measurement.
{"material": "amorphous SiO₂/largely crystalline HfO₂ with an oxide layer of 75% Ba and 25% Y", "family": "dipole layers between amorphous silica and largely crystalline hafnia", "design": {"dopant": "Ba", "codopant": "Y", "share": 25}, "added_cations_1e14_per_cm2": {"Ba": 5.44, "Y": 1.81}, "method": "Learned potentials made this structure. NEP89 quenched the two films, and PET-MAD relaxed them, and then, with every mass set to 25 u, melted the middle of the stack at 5000 K, held it at 3200 K for 4.5 ps, cooled it to 1400 K in 9 ps and then to 100 K, and relaxed it. r²SCAN at 500 eV (PAW, Γ point, dipole correction) then relaxed it for up to 12 steps, towards 0.12 eV/Å. Atoms tagged 0 stayed where the potentials put them, and those tagged 2 moved as one body. The undoped stacks' and crystalline oxides' values were calculated beforehand in the DFT code, with the same PAW files. A threshold shift is the vacuum step of a blank, which is the same stack with a layer of HfO₂, less this stack's.", "check_against_measurements": "This method missed its check: for six elements, differences between mean shifts were 0.32 V off, where 0.25 was allowed and predicting no change gives 0.44. That supports a large change's direction, and not its size. The other quantities are unchecked. No measured shift was compared for Ba. Measured with Y alone, in other stacks: −0.14 V for 0.1 nm of its oxide, and −0.22 V for 0.7 nm (Zheng et al., IEEE Transactions on Electron Devices, 2022).", "limits": "There is no silicon channel, gate metal or fixed charge, and the layer was put at the interface by hand. The potentials have no explicit long-range electrostatics. PET-MAD's energies favour large dipoles more than r²SCAN's do, so it probably exaggerates differences between layers. The slab's free faces can set its gap. The melt's height is fixed by an assumed volume for each oxide, which the added thickness mostly repeats.", "note": "This is one small glass. Its step scatters from glass to glass by 0.6 to 1.2 V, depending on the layer, so only the mean of many is a prediction. A state's shares are as the DFT code divides it among the atoms, and another division would give other shares.", "zero_of_the_shifts": "The blank only adds HfO₂ to HfO₂, which should shift nothing, yet its vacuum step lies 0.26 ± 0.05 V from that of the stack with no layer, for an unknown cause. So the zero of these shifts is unsure by about that much, and those from the blank were mostly more negative than the measured ones.", "threshold_shift_of_all_cells_V": {"mean": -1.22, "standard_error": 0.086, "cells": 128, "mean_from_the_stack_with_no_layer": -0.955}, "r2SCAN": {"vacuum_step_hafnia_less_silica_eV": -0.529, "slab_gap_eV": 3.857, "highest_filled_state_shares": {"O": 0.93, "Si": 0.0, "Hf": 0.01, "Ba": 0.04, "Y": 0.02}, "lowest_empty_state_shares": {"O": 0.64, "Si": 0.07, "Hf": 0.06, "Ba": 0.2, "Y": 0.04}, "threshold_shift_V": -0.964, "largest_force_left_eV_per_angstrom": 0.057, "dopants": {"Ba": {"effective_coordination_number": 4.94, "oxygen_bond_angstrom": 2.652, "share_of_its_oxygens_on_Si": 0.38, "share_of_its_oxygens_on_Hf": 0.57}, "Y": {"effective_coordination_number": 6.28, "oxygen_bond_angstrom": 2.277, "share_of_its_oxygens_on_Si": 0.0, "share_of_its_oxygens_on_Hf": 0.92}}, "Si_O_Si_bridges": 46, "oxygens_on_one_Si": 4, "O_O_bonds": 0}, "HSE06_on_that_structure": {"vacuum_step_hafnia_less_silica_eV": -0.622, "slab_gap_eV": 4.74}, "structure_from_the_learned_potentials": {"cell_angstrom": [10.5, 10.5, 30.0], "elements": "O Si Si O O Si Si O O Si O O Si O O O O O Si O O O O O O O O O Si O O Si O O O Si Si O O O Si O O O Si O O Si O O Si Si Si O Si O O O O Si O O Si Si Si O Si Si O O O O Hf Hf O Hf Hf O O O Hf Hf O O O O O O O O O O Hf O O O Hf Hf Hf O O O O O O Hf O Hf O O O O O O O O O Hf Hf Hf O O O Hf O O O Hf O O Hf Hf Hf O O Hf O O Hf O O Hf O Hf O O O Ba Ba Ba Y Ba Ba Y O O O O O O Ba", "tags": "10001011111010010011000010101010111011110000100001011100011010100010011012111211221212221212222112122111222112121122222121111112121121222211112211111111111111111", "positions_angstrom": [[10.179, 0.106, 10.079], [2.773, 7.508, 6.257], [5.548, 6.995, 7.062], [3.584, 1.217, 8.002], [2.264, 1.969, 10.089], [3.217, 6.475, 8.768], [10.333, 5.017, 10.791], [2.892, 2.645, 12.544], [3.94, 0.004, 10.445], [4.451, 10.032, 11.907], [8.345, 2.498, 9.388], [2.497, 7.604, 7.857], [3.48, 1.697, 13.794], [8.548, 8.969, 6.1], [0.393, 4.509, 6.836], [3.592, 0.167, 13.136], [6.854, 7.806, 7.574], [10.115, 5.268, 9.199], [3.697, 1.374, 9.598], [4.482, 8.443, 11.933], [9.142, 8.653, 8.67], [6.147, 5.694, 6.3], [2.276, 0.732, 5.87], [8.913, 0.657, 7.637], [1.023, 3.993, 11.19], [10.33, 0.14, 5.492], [0.565, 1.44, 12.102], [8.212, 4.478, 7.543], [10.146, 0.152, 11.697], [4.796, 1.503, 5.72], [9.019, 4.243, 11.367], [2.027, 4.667, 6.79], [3.037, 6.887, 10.339], [8.627, 0.314, 12.289], [5.001, 2.262, 9.985], [0.05, 9.358, 9.09], [5.22, 3.879, 9.699], [4.95, 2.229, 14.182], [6.009, 0.008, 12.226], [1.999, 7.789, 12.471], [6.69, 4.342, 7.0], [7.545, 0.778, 5.376], [4.416, 7.71, 6.105], [2.776, 3.269, 6.38], [7.261, 0.687, 11.492], [5.593, 3.934, 8.143], [2.401, 5.958, 5.822], [9.656, 5.201, 7.652], [9.346, 6.672, 7.041], [7.246, 2.299, 11.741], [8.824, 0.057, 6.105], [1.676, 2.536, 11.482], [0.688, 7.894, 11.561], [0.869, 8.336, 10.018], [1.202, 10.078, 6.197], [2.55, 5.073, 8.278], [4.798, 6.534, 8.422], [10.463, 9.172, 12.293], [4.146, 4.639, 10.508], [6.364, 1.635, 6.133], [6.672, 4.355, 10.377], [6.475, 1.238, 7.715], [7.884, 3.36, 10.671], [3.366, 1.736, 6.487], [7.773, 1.135, 8.699], [0.888, 9.844, 7.788], [3.427, 7.18, 11.911], [8.456, 7.984, 7.365], [6.737, 3.186, 5.888], [3.909, 6.185, 13.035], [7.327, 0.212, 9.954], [1.851, 8.677, 5.604], [4.432, 3.311, 20.554], [4.537, 2.178, 24.198], [9.633, 9.545, 16.182], [6.38, 0.521, 19.09], [1.048, 8.371, 20.512], [2.786, 1.03, 24.622], [4.714, 9.893, 18.886], [8.262, 4.412, 18.786], [2.784, 10.096, 23.095], [6.289, 10.094, 23.093], [0.749, 1.775, 18.695], [4.537, 3.431, 22.616], [7.953, 7.145, 18.861], [6.289, 8.721, 24.563], [9.787, 8.72, 24.574], [8.048, 8.683, 22.611], [8.111, 9.74, 18.84], [2.785, 6.282, 24.623], [6.106, 1.572, 17.325], [4.537, 0.706, 22.807], [9.784, 4.84, 23.099], [8.036, 5.959, 22.803], [6.288, 1.029, 24.621], [0.687, 9.686, 19.035], [7.955, 8.373, 20.552], [4.536, 7.429, 24.195], [9.848, 5.962, 18.995], [1.029, 8.683, 22.611], [8.039, 3.433, 22.614], [9.674, 9.817, 21.043], [6.017, 2.062, 20.259], [6.823, 8.741, 16.18], [1.036, 0.71, 22.806], [2.783, 4.842, 23.101], [4.535, 5.956, 22.808], [1.089, 3.214, 20.356], [8.5, 2.443, 15.809], [6.288, 3.471, 24.569], [6.235, 7.336, 20.764], [8.039, 0.71, 22.803], [1.001, 4.579, 18.893], [9.762, 7.282, 20.6], [1.036, 3.431, 22.619], [2.782, 8.722, 24.563], [6.286, 6.281, 24.622], [8.039, 2.176, 24.197], [6.286, 4.843, 23.098], [7.477, 3.098, 17.284], [4.538, 8.681, 22.611], [6.277, 4.6, 16.914], [2.709, 4.561, 20.973], [8.428, 8.391, 17.175], [2.758, 9.782, 20.878], [8.187, 1.835, 18.931], [1.06, 7.115, 18.829], [8.038, 7.429, 24.194], [4.526, 7.164, 18.808], [9.782, 3.468, 24.573], [9.782, 0.596, 19.487], [4.532, 8.452, 20.454], [1.033, 7.43, 24.196], [2.875, 6.045, 16.997], [9.783, 6.277, 24.624], [9.787, 10.091, 23.097], [9.786, 1.026, 24.624], [1.034, 5.957, 22.808], [2.759, 5.932, 19.001], [6.374, 4.506, 20.915], [6.403, 9.884, 20.914], [8.152, 3.29, 20.527], [2.786, 3.471, 24.574], [1.036, 2.176, 24.201], [2.902, 2.132, 20.093], [2.814, 7.282, 20.632], [9.74, 4.596, 20.889], [1.111, 7.752, 15.968], [0.377, 1.233, 16.024], [3.919, 3.737, 16.439], [6.231, 5.754, 19.032], [4.4, 8.254, 16.49], [7.016, 0.538, 14.934], [2.575, 0.262, 18.783], [9.856, 2.066, 20.862], [4.327, 4.44, 18.929], [2.472, 9.842, 16.841], [2.494, 1.907, 15.014], [10.433, 6.447, 11.562], [9.584, 6.698, 17.047], [5.37, 4.359, 12.792]]}, "structure_after_r2SCAN": {"cell_angstrom": [10.5, 10.5, 30.0], "elements": "O Si Si O O Si Si O O Si O O Si O O O O O Si O O O O O O O O O Si O O Si O O O Si Si O O O Si O O O Si O O Si O O Si Si Si O Si O O O O Si O O Si Si Si O Si Si O O O O Hf Hf O Hf Hf O O O Hf Hf O O O O O O O O O O Hf O O O Hf Hf Hf O O O O O O Hf O Hf O O O O O O O O O Hf Hf Hf O O O Hf O O O Hf O O Hf Hf Hf O O Hf O O Hf O O Hf O Hf O O O Ba Ba Ba Y Ba Ba Y O O O O O O Ba", "tags": "10001011111010010011000010101010111011110000100001011100011010100010011012111211221212221212222112122111222112121122222121111112121121222211112211111111111111111", "positions_angstrom": [[10.152, 0.086, 10.074], [2.773, 7.508, 6.257], [5.548, 6.995, 7.062], [3.584, 1.217, 8.002], [2.277, 1.849, 10.142], [3.217, 6.475, 8.768], [10.333, 5.0, 10.783], [2.741, 2.551, 12.618], [4.015, -0.128, 10.267], [4.441, 9.906, 11.752], [8.319, 2.504, 9.396], [2.497, 7.604, 7.857], [3.15, 1.359, 13.739], [8.548, 8.969, 6.1], [0.393, 4.509, 6.836], [3.42, -0.024, 12.867], [6.854, 7.806, 7.574], [10.115, 5.268, 9.199], [3.713, 1.318, 9.592], [4.568, 8.322, 11.826], [9.142, 8.653, 8.67], [6.147, 5.694, 6.3], [2.276, 0.732, 5.87], [8.913, 0.657, 7.637], [1.014, 3.95, 11.134], [10.33, 0.14, 5.492], [0.441, 1.447, 12.061], [8.212, 4.478, 7.543], [10.108, 0.103, 11.691], [4.796, 1.503, 5.72], [9.01, 4.246, 11.362], [2.027, 4.667, 6.79], [3.023, 6.826, 10.329], [8.585, 0.17, 12.288], [5.004, 2.217, 10.0], [0.05, 9.358, 9.09], [5.205, 3.845, 9.71], [4.551, 1.863, 14.341], [5.942, -0.016, 12.172], [2.07, 7.735, 12.442], [6.69, 4.342, 7.0], [7.545, 0.778, 5.376], [4.416, 7.71, 6.105], [2.776, 3.269, 6.38], [7.247, 0.642, 11.504], [5.593, 3.934, 8.143], [2.401, 5.958, 5.822], [9.656, 5.201, 7.652], [9.346, 6.672, 7.041], [7.277, 2.25, 11.771], [8.824, 0.057, 6.105], [1.604, 2.48, 11.467], [0.753, 7.872, 11.549], [0.887, 8.333, 10.003], [1.202, 10.078, 6.197], [2.55, 5.073, 8.278], [4.798, 6.534, 8.422], [10.532, 9.152, 12.29], [4.076, 4.545, 10.498], [6.364, 1.635, 6.133], [6.625, 4.311, 10.438], [6.475, 1.238, 7.715], [7.866, 3.345, 10.704], [3.366, 1.736, 6.487], [7.773, 1.135, 8.699], [0.888, 9.844, 7.788], [3.481, 7.082, 11.888], [8.456, 7.984, 7.365], [6.737, 3.186, 5.888], [3.956, 6.073, 12.995], [7.329, 0.208, 9.95], [1.851, 8.677, 5.604], [3.603, 2.579, 20.566], [3.69, 1.429, 24.196], [8.763, 8.88, 16.221], [5.541, -0.217, 19.079], [0.217, 7.629, 20.519], [1.939, 0.281, 24.621], [3.879, 9.155, 18.861], [7.456, 3.668, 18.8], [1.937, 9.347, 23.093], [5.442, 9.345, 23.092], [-0.072, 1.023, 18.652], [3.69, 2.682, 22.615], [7.124, 6.412, 18.875], [5.442, 7.972, 24.562], [8.94, 7.971, 24.573], [7.201, 7.934, 22.61], [7.265, 9.004, 18.824], [1.937, 5.533, 24.622], [5.339, 0.828, 17.294], [3.69, -0.042, 22.806], [8.937, 4.092, 23.098], [7.189, 5.21, 22.802], [5.441, 0.28, 24.62], [-0.132, 8.923, 19.019], [7.117, 7.644, 20.556], [3.689, 6.68, 24.193], [9.008, 5.217, 19.026], [0.181, 7.934, 22.61], [7.192, 2.684, 22.613], [8.831, 9.09, 21.02], [5.139, 1.313, 20.231], [6.016, 7.954, 16.149], [0.189, -0.039, 22.804], [1.936, 4.093, 23.1], [3.688, 5.207, 22.807], [0.26, 2.466, 20.346], [7.827, 1.695, 15.877], [5.441, 2.722, 24.568], [5.397, 6.603, 20.766], [7.192, -0.039, 22.801], [0.163, 3.834, 18.897], [8.927, 6.543, 20.611], [0.188, 2.683, 22.617], [1.935, 7.973, 24.561], [5.439, 5.532, 24.62], [7.192, 1.428, 24.195], [5.439, 4.094, 23.097], [6.721, 2.349, 17.289], [3.69, 7.932, 22.61], [5.526, 3.871, 16.937], [1.864, 3.82, 20.965], [7.593, 7.652, 17.185], [1.916, 9.04, 20.872], [7.337, 1.095, 18.961], [0.236, 6.362, 18.837], [7.191, 6.68, 24.193], [3.69, 6.44, 18.806], [8.935, 2.72, 24.571], [8.958, -0.148, 19.444], [3.702, 7.72, 20.451], [0.186, 6.681, 24.194], [2.06, 5.297, 17.013], [8.936, 5.528, 24.622], [8.94, 9.342, 23.095], [8.939, 0.277, 24.622], [0.187, 5.208, 22.806], [1.941, 5.186, 19.025], [5.539, 3.753, 20.907], [5.562, 9.152, 20.902], [7.33, 2.547, 20.535], [1.939, 2.722, 24.572], [0.188, 1.427, 24.199], [2.075, 1.403, 20.074], [1.986, 6.54, 20.644], [8.904, 3.854, 20.895], [0.297, 7.024, 16.186], [-0.194, 0.462, 15.875], [3.193, 2.992, 16.498], [5.406, 5.019, 19.031], [3.595, 7.561, 16.484], [6.385, -0.217, 14.983], [1.743, -0.455, 18.809], [9.043, 1.318, 20.83], [3.511, 3.719, 18.947], [1.654, 9.239, 16.802], [1.984, 1.27, 14.801], [10.476, 6.427, 11.556], [8.741, 5.958, 17.061], [5.135, 4.006, 12.9]]}, "run_times": ["melt and quench of 2 cells with the learned potential PET-MAD, 64 runs (161 atoms): 1,936 to 6,638 s each on 4 vCPUs (AMD EPYC, Intel Xeon).", "r²SCAN relaxation, 128 runs (161 atoms): 107 to 960 s each on 16 vCPUs (AMD EPYC, Intel Xeon).", "HSE06 single point, 4 runs (161 atoms): 423 to 945 s each on 16 vCPUs (AMD EPYC, Intel Xeon)."]}